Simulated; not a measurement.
{"series": "On bare β-Ga₂O₃(010), one Ga atom takes 2 of an anionic ligand", "what_changes": "the ligand", "about": "These values are gathered from the members' own records, and the series may have further members that aren't given here. A pair of members is compared in the methods that have both. The methods disagree on it if two put it in opposite orders, each by more than any stated margin, and it's otherwise too close to tell if one is within that margin. Signs are counted likewise. A percentage is null where the mean size is within the margin. Agreement between methods doesn't show that they're right.", "quantities": [{"quantity": "the energy to take up the last ligand from its acid, in eV", "methods_and_checks": ["A model of a step in thermal atomic layer etching. Materials and reagents are varied systematically, so this pair needn't be a known or workable etch. Each value is the energy of its equation's right side less the left, so a large positive one is a very unfavourable step. What isn't in square brackets is a gas. Each gas is the one written molecule, though some would condense or form dimers, as those of Al and Ga do strongly. Plane-wave PAW DFT, with no zero-point terms. Learned potentials proposed the structures, r²SCAN+rVV10 converged them, and any other method is a single point on those. RPBE has no dispersion term, so can put a state that dispersion binds, as it does a large adsorbed molecule, far too high. This sort missed our check against whether acetylacetone etches oxide powders continuously, a little or not at all, which tests only an order. Over 9 cases, the energy of an atom's whole removal from one flat face in r²SCAN+rVV10 put 7 of 20 like pairs (35%) in the measured order, where the mark was 75% and chance gives 50%. So these energies alone don't tell which oxides an acid etches. No other acid was tested. Split afterwards, 4 of 6 pairs of one valence were right, but only 3 of the other 14. The likely reason is that these energies lack the entropy of the gas that is used up, and so favour a metal that takes more ligands. With two or more ligands on the atom, one search alone can miss a far lower form. "], "members": [{"member": "CF₃COO", "note": "[Ga with 1 CF₃COO, 1 H] + CF₃COOH → [Ga with 2 CF₃COO, 2 H]. With 2 CF₃COO, 1 of the surface's own O has changed site. That state's energy includes this, on which the methods can differ much. By a learned potential, the surface with 2 CF₃COO on its Ga atom and 2 H on its O atoms is metastable by about 0.5 eV. The whole face can rebuild to a lower form.", "r²SCAN+rVV10": -3.08, "HSE06-D3(BJ)": -2.88, "rev-vdW-DF2": -2.57, "RPBE": -1.51, "ωB97M-V": -3.1}, {"member": "CH₃COO", "note": "[Ga with 1 CH₃COO, 1 H] + CH₃COOH → [Ga with 2 CH₃COO, 2 H]. With 2 CH₃COO, 1 of the surface's own O has changed site. That state's energy includes this, on which the methods can differ much. By a learned potential, the surface with 2 CH₃COO on its Ga atom and 2 H on its O atoms is metastable by about 0.3 eV. The whole face can rebuild to a lower form.", "r²SCAN+rVV10": -3.19, "HSE06-D3(BJ)": -3.07, "rev-vdW-DF2": -2.7, "RPBE": -1.65, "ωB97M-V": -3.23}, {"member": "HCOO", "note": "[Ga with 1 HCOO, 1 H] + HCOOH → [Ga with 2 HCOO, 2 H]. With 2 HCOO, 1 of the surface's own O has changed site. That state's energy includes this, on which the methods can differ much. By a learned potential, the surface with 2 HCOO on its Ga atom and 2 H on its O atoms is metastable by about 0.4 eV. The whole face can rebuild to a lower form.", "r²SCAN+rVV10": -3.0, "HSE06-D3(BJ)": -2.85, "rev-vdW-DF2": -2.53, "RPBE": -1.65, "ωB97M-V": -3.02}, {"member": "Me₂amd", "note": "[Ga with 1 Me₂amd, 1 H] + H(Me₂amd) → [Ga with 2 Me₂amd, 2 H]. With 1 Me₂amd, 1 of the surface's own O has changed site. That state's energy includes this, on which the methods can differ much. With 2 Me₂amd, 1 of the surface's own O has changed site. That state's energy includes this, on which the methods can differ much. With 2 Me₂amd, the Ga atom has moved 3.6 Å from its site, and is already partly removed. Me₂amd is N,N'-dimethylacetamidinate. The whole face can rebuild to a lower form.", "r²SCAN+rVV10": -2.12, "HSE06-D3(BJ)": -2.1, "rev-vdW-DF2": -1.91, "RPBE": -0.75, "ωB97M-V": -2.23}, {"member": "OCH₃", "note": "[Ga with 1 OCH₃, 1 H] + CH₃OH → [Ga with 2 OCH₃, 2 H]. With 1 OCH₃, 1 of the surface's own O has changed site. That state's energy includes this, on which the methods can differ much. With 2 OCH₃, 1 of the surface's own O has changed site. That state's energy includes this, on which the methods can differ much. The whole face can rebuild to a lower form.", "r²SCAN+rVV10": -2.68, "HSE06-D3(BJ)": -2.49, "rev-vdW-DF2": -2.24, "RPBE": -1.06, "ωB97M-V": -2.73}, {"member": "OiPr", "note": "[Ga with 1 OiPr, 1 H] + iPrOH → [Ga with 2 OiPr, 2 H]. With 1 OiPr, 1 of the surface's own O has changed site. That state's energy includes this, on which the methods can differ much. With 2 OiPr, 1 of the surface's own O has changed site. That state's energy includes this, on which the methods can differ much. OiPr is isopropoxide. The whole face can rebuild to a lower form.", "r²SCAN+rVV10": -2.55, "HSE06-D3(BJ)": -2.4, "rev-vdW-DF2": -2.07, "RPBE": -0.45, "ωB97M-V": -2.65}, {"member": "SCH₃", "note": "[Ga with 1 SCH₃, 1 H] + CH₃SH → [Ga with 2 SCH₃, 2 H]. With 2 SCH₃, 1 of the surface's own O has changed site. That state's energy includes this, on which the methods can differ much. By a learned potential, the surface with 2 SCH₃ on its Ga atom and 2 H on its O atoms is metastable by about 0.2 eV. The whole face can rebuild to a lower form.", "r²SCAN+rVV10": -2.82, "HSE06-D3(BJ)": -2.95, "rev-vdW-DF2": -2.45, "RPBE": -1.5, "ωB97M-V": -2.81}, {"member": "acac", "note": "[Ga with 1 acac, 1 H] + Hacac → [Ga with 2 acac, 2 H]. With 1 acac, 1 of the surface's own O has changed site. That state's energy includes this, on which the methods can differ much. With 2 acac, 1 of the surface's own O has changed site. That state's energy includes this, on which the methods can differ much. With 2 acac, the Ga atom has moved 3.5 Å from its site, and is already partly removed. acac is acetylacetonate. The whole face can rebuild to a lower form. Its own record lists a doubt.", "r²SCAN+rVV10": -2.38, "HSE06-D3(BJ)": -2.23, "rev-vdW-DF2": -2.02, "RPBE": -1.06, "ωB97M-V": -2.42}, {"member": "acnac", "note": "[Ga with 1 acnac, 1 H] + Hacnac → [Ga with 2 acnac, 2 H]. With 1 acnac, 1 of the surface's own O has changed site. That state's energy includes this, on which the methods can differ much. With 2 acnac, 1 of the surface's own O has changed site. That state's energy includes this, on which the methods can differ much. With 2 acnac, the Ga atom has moved 4.0 Å from its site, and is already partly removed. acnac is 4-iminopent-2-en-2-olate. The whole face can rebuild to a lower form. Its own record lists a doubt.", "r²SCAN+rVV10": -2.19, "HSE06-D3(BJ)": -2.07, "rev-vdW-DF2": -1.85, "RPBE": -1.03, "ωB97M-V": -2.08}, {"member": "dmae", "note": "[Ga with 1 dmae, 1 H] + Hdmae → [Ga with 2 dmae, 2 H]. With 1 dmae, 1 of the surface's own O has changed site. That state's energy includes this, on which the methods can differ much. With 2 dmae, 1 of the surface's own O has changed site. That state's energy includes this, on which the methods can differ much. dmae is 2-dimethylaminoethoxide. The whole face can rebuild to a lower form.", "r²SCAN+rVV10": -3.14, "HSE06-D3(BJ)": -2.96, "rev-vdW-DF2": -2.62, "RPBE": -0.92, "ωB97M-V": -3.15}, {"member": "hfac", "note": "[Ga with 1 hfac, 1 H] + Hhfac → [Ga with 2 hfac, 2 H]. With 1 hfac, 1 of the surface's own O has changed site. That state's energy includes this, on which the methods can differ much. With 2 hfac, 1 of the surface's own O has changed site. That state's energy includes this, on which the methods can differ much. With 2 hfac, the Ga atom has moved 3.7 Å from its site, and is already partly removed. hfac is hexafluoroacetylacetonate. By a learned potential, the surface with 1 hfac on its Ga atom and 1 H on its O atoms is metastable by about 0.4 eV. The whole face can rebuild to a lower form. Its own record lists a doubt.", "r²SCAN+rVV10": -2.39, "HSE06-D3(BJ)": -2.13, "rev-vdW-DF2": -2.05, "RPBE": -1.19, "ωB97M-V": -2.35}, {"member": "tfac", "note": "[Ga with 1 tfac, 1 H] + Htfac → [Ga with 2 tfac, 2 H]. With 1 tfac, 1 of the surface's own O has changed site. That state's energy includes this, on which the methods can differ much. With 2 tfac, 1 of the surface's own O has changed site. That state's energy includes this, on which the methods can differ much. With 2 tfac, the Ga atom has moved 3.8 Å from its site, and is already partly removed. tfac is trifluoroacetylacetonate. By a learned potential, the surface with 1 tfac on its Ga atom and 1 H on its O atoms is metastable by about 0.3 eV. The whole face can rebuild to a lower form. Its own record lists a doubt.", "r²SCAN+rVV10": -2.51, "HSE06-D3(BJ)": -2.34, "rev-vdW-DF2": -2.15, "RPBE": -1.23, "ωB97M-V": -2.36}], "agreement": {"margin": 0.03, "all methods but RPBE": {"on_each_member's_sign": {"agree": 12, "disagree": 0}, "on_each_pair's_order": {"agree": 55, "disagree": 5, "too_close_to_tell": 6}}, "all methods": {"on_each_member's_sign": {"agree": 12, "disagree": 0}, "on_each_pair's_order": {"agree": 39, "disagree": 21, "too_close_to_tell": 6}}, "HSE06-D3(BJ) against r²SCAN+rVV10": {"on_each_member's_sign": {"agree": 12, "disagree": 0}, "on_each_pair's_order": {"agree": 59, "disagree": 2, "too_close_to_tell": 5}, "mean_difference": 0.132, "mean_absolute_difference_as_percent_of_the_mean_size": 5.7, "mean_absolute_difference_in_changes_between_members_as_percent_of_their_mean_size": 23.0}, "rev-vdW-DF2 against r²SCAN+rVV10": {"on_each_member's_sign": {"agree": 12, "disagree": 0}, "on_each_pair's_order": {"agree": 62, "disagree": 2, "too_close_to_tell": 2}, "mean_difference": 0.407, "mean_absolute_difference_as_percent_of_the_mean_size": 15.3, "mean_absolute_difference_in_changes_between_members_as_percent_of_their_mean_size": 23.8}, "ωB97M-V against r²SCAN+rVV10": {"on_each_member's_sign": {"agree": 12, "disagree": 0}, "on_each_pair's_order": {"agree": 62, "disagree": 2, "too_close_to_tell": 2}, "mean_difference": -0.00667, "mean_absolute_difference_as_percent_of_the_mean_size": 2.2, "mean_absolute_difference_in_changes_between_members_as_percent_of_their_mean_size": 19.5}, "RPBE against r²SCAN+rVV10": {"on_each_member's_sign": {"agree": 12, "disagree": 0}, "on_each_pair's_order": {"agree": 44, "disagree": 16, "too_close_to_tell": 6}, "mean_difference": 1.5, "mean_absolute_difference_as_percent_of_the_mean_size": 56.3, "mean_absolute_difference_in_changes_between_members_as_percent_of_their_mean_size": 82.1}}}]}